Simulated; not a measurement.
{"material": "AlN/Al₀.₀₆₂₅Ga₀.₉₃₇₅N on Al₀.₀₆₂₅Ga₀.₉₃₇₅N(0001)", "family": "junctions of wurtzite nitrides and oxides", "design": {"substrate": "Al0.0625Ga0.9375N", "face": "0001", "first": "AlN", "second": "Al0.0625Ga0.9375N"}, "junction": "AlN/Al₀.₀₆₂₅Ga₀.₉₃₇₅N on Al₀.₀₆₂₅Ga₀.₉₃₇₅N(0001)", "substrate": "Al0.0625Ga0.9375N", "face": "0001", "method": "VASP. Each layer is strained to the substrate's lattice and relaxed in r²SCAN+rVV10. Its band edges are HSE06's, plus the shift that spin–orbit coupling gives the valence edge in r²SCAN. A superlattice of the two, relaxed in r²SCAN, lines them up. An alloy's conduction edge is the centre of its lowest unfolded valley.", "check_against_measurements": {"summary": "Against ten measured wurtzite junctions, all with GaN or ZnO as one side, changes in the barrier for holes were worse than predicting none. That comes from ScAlN on GaN, which missed a second-hand value (Jin et al., 2020, as quoted by Lonergan et al., 2026) by 0.79 eV. Our DFT code gives the same barrier within 0.01, and the cause is unchecked. Scandium was left out of these rules after that was seen. The other nine missed by 0.07 on average, where their measured barriers average only 0.11 and none is over 0.25, so they miss the bar too. Of four barriers for electrons, two came out at about half the measured value, and one at over twice it. Larger barriers are unchecked, and the gaps weren't scored.", "properties": {"barrier for electrons": {"bar": "missed, with only four measured junctions against the six needed, which were 0.18 eV off on barriers that average 0.33", "least_change_taken_as_resolved": "0.35 eV"}, "barrier for holes": {"bar": "missed, with an error in a change of 0.25 eV, or 0.09 without one junction with scandium, where predicting no change has 0.17 and the bar is half of that", "least_change_taken_as_resolved": "0.35 eV"}}, "failed": {"barrier for holes, counting one junction with scandium, which was then left out of the family": "an error in a change of 0.25 eV, against a bar of 0.09 and 0.17 for predicting no change"}}, "limits": "The atoms are at rest and the interfaces abrupt. Each layer is taken as coherent and uniform, whether or not it could be grown so. This method's gaps are mostly too small, by up to about 0.3 eV in cubic III–V compounds, 0.5 in cubic II–VI ones and 0.9 in ZnO, so it can close a narrow gap that is really open. On this polar face the layers' polarisation gives them fields. The barriers are the steps at the interfaces, without those. An alloy's small cell can split its top valence bands without any strain, which lifts its valence edge. The small cell also mixes the valleys, so the conduction edge can lie 0.3 eV above the cell's lowest level, and is then uncertain by about 0.1. The line-up is the mean over two cuts of the alloy's cell, of which the first is shown.", "definition": "A barrier is the step in energy that a carrier meets in passing from the first layer into the second, as the mean of the superlattice's two interfaces. For electrons it is the second layer's conduction edge less the first's, and for holes the first layer's valence edge less the second's.", "barriers_eV": {"HSE06": {"electrons": -1.292, "holes": -0.465}, "HSE06 with spin–orbit coupling": {"electrons": -1.292, "holes": -0.467}}, "alignment_as_calculated": "of type I, with both carriers in the second layer", "fields_along_0001_in_the_superlattices_layers_MV_per_cm": [6.2, -5.3], "first_layer": {"material": "AlN", "cell": "four atoms", "unstrained_a_by_Vegards_law_A": 3.102, "mean_strain_in_plane_percent": 2.42, "strain_along_growth_axis_percent": -1.46, "mean_tensile_stress_in_plane_GPa": 10.8, "mean_bond_lengths_A": {"Al–N": 1.911}, "band_gap_eV": {"HSE06": 5.114, "HSE06 with spin–orbit coupling": 5.115}, "HSE06_valleys_above_conduction_edge_eV": {"Γ": [-0.0], "U": [1.02, 1.02, 1.02], "K": [1.22], "M": [1.55, 1.55, 1.55]}, "r2SCAN_splitting_of_top_two_valence_bands_eV": 0.513, "structure_before_relaxing": {"cell_A": [[3.177, 0.0, 0.0], [-1.588, 2.751, 0.0], [0.0, 0.0, 4.899]], "symbols": ["Al", "N", "Al", "N"], "positions_A": [[-0.0, 1.834, 1.225], [-0.0, 1.834, 3.062], [1.588, 0.917, 3.674], [1.588, 0.917, 0.612]]}, "structure_after_relaxing": {"cell_A": [[3.177, 0.0, 0.0], [-1.588, 2.751, 0.0], [0.0, 0.0, 4.898]], "symbols": ["Al", "N", "Al", "N"], "positions_A": [[0.0, 1.834, 1.191], [-0.0, 1.834, 3.094], [1.588, 0.917, 3.64], [1.588, 0.917, 0.645]]}}, "second_layer": {"material": "Al0.0625Ga0.9375N", "cell": "one special quasirandom structure of 32 atoms", "unstrained_a_by_Vegards_law_A": 3.177, "mean_strain_in_plane_percent": 0.0, "strain_along_growth_axis_percent": 0.03, "mean_tensile_stress_in_plane_GPa": 0.1, "mean_bond_lengths_A": {"Al–N": 1.896, "Ga–N": 1.946}, "band_gap_eV": {"HSE06": 3.358, "HSE06 with spin–orbit coupling": 3.355}, "HSE06_valleys_above_conduction_edge_eV": {"Γ": [0.0], "U": [2.09, 2.09, 2.09], "K": [2.95], "M": [3.02, 3.02, 3.02]}, "r2SCAN_splitting_of_top_two_valence_bands_by_strain_and_the_cells_low_symmetry_eV": 0.005, "structure_before_relaxing": {"cell_A": [[6.354, 0.0, 0.0], [-3.177, 5.503, 0.0], [0.0, 0.0, 10.336]], "symbols": ["Al", "N", "Ga", "N", "Ga", "N", "Ga", "N", "Ga", "N", "Ga", "N", "Ga", "N", "Ga", "N", "Ga", "N", "Ga", "N", "Ga", "N", "Ga", "N", "Ga", "N", "Ga", "N", "Ga", "N", "Ga", "N"], "positions_A": [[-0.0, 1.834, 1.292], [-0.0, 1.834, 3.23], [1.588, 0.917, 3.876], [1.588, 0.917, 0.646], [-0.0, 1.834, 6.46], [-0.0, 1.834, 8.398], [1.588, 0.917, 9.044], [1.588, 0.917, 5.814], [-1.588, 4.586, 1.292], [-1.588, 4.586, 3.23], [-0.0, 3.668, 3.876], [-0.0, 3.668, 0.646], [-1.588, 4.586, 6.46], [-1.588, 4.586, 8.398], [-0.0, 3.668, 9.044], [-0.0, 3.668, 5.814], [3.177, 1.834, 1.292], [3.177, 1.834, 3.23], [4.766, 0.917, 3.876], [4.766, 0.917, 0.646], [3.177, 1.834, 6.46], [3.177, 1.834, 8.398], [4.766, 0.917, 9.044], [4.766, 0.917, 5.814], [1.588, 4.586, 1.292], [1.588, 4.586, 3.23], [3.177, 3.668, 3.876], [3.177, 3.668, 0.646], [1.588, 4.586, 6.46], [1.588, 4.586, 8.398], [3.177, 3.668, 9.044], [3.177, 3.668, 5.814]]}, "structure_after_relaxing": {"cell_A": [[6.354, 0.0, 0.0], [-3.177, 5.503, 0.0], [0.0, 0.0, 10.339]], "symbols": ["Al", "N", "Ga", "N", "Ga", "N", "Ga", "N", "Ga", "N", "Ga", "N", "Ga", "N", "Ga", "N", "Ga", "N", "Ga", "N", "Ga", "N", "Ga", "N", "Ga", "N", "Ga", "N", "Ga", "N", "Ga", "N"], "positions_A": [[-0.0, 1.834, 1.284], [-0.0, 1.834, 3.18], [1.582, 0.921, 3.863], [1.553, 0.937, 0.67], [0.0, 1.834, 6.458], [-0.0, 1.834, 8.405], [1.586, 0.919, 9.052], [1.586, 0.918, 5.815], [-1.587, 4.586, 1.287], [-1.588, 4.586, 3.236], [-0.0, 3.661, 3.863], [0.0, 3.628, 0.67], [-1.587, 4.587, 6.457], [-1.586, 4.587, 8.411], [-0.0, 3.666, 9.052], [0.0, 3.666, 5.815], [3.177, 1.833, 1.287], [3.177, 1.834, 3.236], [4.772, 0.921, 3.863], [4.801, 0.937, 0.67], [3.177, 1.832, 6.457], [3.177, 1.831, 8.411], [4.768, 0.919, 9.052], [4.768, 0.918, 5.815], [1.587, 4.586, 1.287], [1.588, 4.586, 3.236], [3.177, 3.668, 3.873], [3.177, 3.668, 0.649], [1.587, 4.587, 6.457], [1.586, 4.587, 8.411], [3.177, 3.668, 9.042], [3.177, 3.668, 5.824]]}}, "superlattice_before_relaxing": {"cell_A": [[6.354, 0.0, 0.0], [-3.177, 5.503, 0.0], [0.0, 0.0, 30.202]], "symbols": ["Al", "N", "Al", "N", "Al", "N", "Al", "N", "Al", "N", "Al", "N", "Al", "N", "Al", "N", "Al", "N", "Al", "N", "Al", "N", "Al", "N", "Al", "N", "Al", "N", "Al", "N", "Al", "N", "Al", "N", "Al", "N", "Al", "N", "Al", "N", "Al", "N", "Al", "N", "Al", "N", "Al", "N", "Al", "N", "Ga", "N", "Ga", "N", "Ga", "N", "Ga", "N", "Ga", "N", "Ga", "N", "Ga", "N", "Ga", "N", "Ga", "N", "Ga", "N", "Ga", "N", "Ga", "N", "Ga", "N", "Ga", "N", "Ga", "N", "Al", "N", "Ga", "N", "Ga", "N", "Ga", "N", "Ga", "N", "Ga", "N", "Ga", "N", "Ga", "N"], "positions_A": [[0.0, 1.834, 1.191], [0.0, 1.834, 3.094], [1.588, 0.917, 3.64], [1.588, 0.917, 0.645], [0.0, 1.834, 6.089], [0.0, 1.834, 7.992], [1.588, 0.917, 8.538], [1.588, 0.917, 5.543], [0.0, 1.834, 10.987], [0.0, 1.834, 12.889], [1.588, 0.917, 13.436], [1.588, 0.917, 10.441], [-1.588, 4.586, 1.191], [-1.588, 4.586, 3.094], [-0.0, 3.668, 3.64], [-0.0, 3.668, 0.645], [-1.588, 4.586, 6.089], [-1.588, 4.586, 7.992], [-0.0, 3.668, 8.538], [-0.0, 3.668, 5.543], [-1.588, 4.586, 10.987], [-1.588, 4.586, 12.889], [-0.0, 3.668, 13.436], [-0.0, 3.668, 10.441], [3.177, 1.834, 1.191], [3.177, 1.834, 3.094], [4.766, 0.917, 3.64], [4.766, 0.917, 0.645], [3.177, 1.834, 6.089], [3.177, 1.834, 7.992], [4.766, 0.917, 8.538], [4.766, 0.917, 5.543], [3.177, 1.834, 10.987], [3.177, 1.834, 12.889], [4.766, 0.917, 13.436], [4.766, 0.917, 10.441], [1.588, 4.586, 1.191], [1.588, 4.586, 3.094], [3.177, 3.668, 3.64], [3.177, 3.668, 0.645], [1.588, 4.586, 6.089], [1.588, 4.586, 7.992], [3.177, 3.668, 8.538], [3.177, 3.668, 5.543], [1.588, 4.586, 10.987], [1.588, 4.586, 12.889], [3.177, 3.668, 13.436], [3.177, 3.668, 10.441], [-0.0, 1.834, 15.977], [-0.0, 1.834, 17.873], [1.582, 0.921, 18.556], [1.553, 0.937, 15.363], [0.0, 1.834, 21.151], [-0.0, 1.834, 23.098], [1.586, 0.919, 23.745], [1.586, 0.918, 20.508], [-1.587, 4.586, 15.98], [-1.588, 4.586, 17.929], [-0.0, 3.661, 18.556], [-0.0, 3.628, 15.363], [-1.587, 4.587, 21.15], [-1.586, 4.587, 23.104], [-0.0, 3.666, 23.745], [-0.0, 3.666, 20.508], [3.177, 1.833, 15.98], [3.177, 1.834, 17.929], [4.772, 0.921, 18.556], [4.801, 0.937, 15.363], [3.177, 1.832, 21.15], [3.177, 1.831, 23.104], [4.768, 0.919, 23.745], [4.768, 0.918, 20.508], [1.587, 4.586, 15.98], [1.588, 4.586, 17.929], [3.177, 3.668, 18.566], [3.177, 3.668, 15.342], [1.587, 4.587, 21.15], [1.586, 4.587, 23.104], [3.177, 3.668, 23.735], [3.177, 3.668, 20.517], [-0.0, 1.834, 26.316], [-0.0, 1.834, 28.212], [1.582, 0.921, 28.895], [1.553, 0.937, 25.702], [-1.587, 4.586, 26.319], [-1.588, 4.586, 28.268], [-0.0, 3.661, 28.895], [-0.0, 3.628, 25.702], [3.177, 1.833, 26.319], [3.177, 1.834, 28.268], [4.772, 0.921, 28.895], [4.801, 0.937, 25.702], [1.587, 4.586, 26.319], [1.588, 4.586, 28.268], [3.177, 3.668, 28.905], [3.177, 3.668, 25.682]]}, "superlattice_after_relaxing": {"cell_A": [[6.354, 0.0, 0.0], [-3.177, 5.503, 0.0], [0.0, 0.0, 30.202]], "symbols": ["Al", "N", "Al", "N", "Al", "N", "Al", "N", "Al", "N", "Al", "N", "Al", "N", "Al", "N", "Al", "N", "Al", "N", "Al", "N", "Al", "N", "Al", "N", "Al", "N", "Al", "N", "Al", "N", "Al", "N", "Al", "N", "Al", "N", "Al", "N", "Al", "N", "Al", "N", "Al", "N", "Al", "N", "Al", "N", "Ga", "N", "Ga", "N", "Ga", "N", "Ga", "N", "Ga", "N", "Ga", "N", "Ga", "N", "Ga", "N", "Ga", "N", "Ga", "N", "Ga", "N", "Ga", "N", "Ga", "N", "Ga", "N", "Ga", "N", "Al", "N", "Ga", "N", "Ga", "N", "Ga", "N", "Ga", "N", "Ga", "N", "Ga", "N", "Ga", "N"], "positions_A": [[-0.0, 1.834, 1.198], [-0.0, 1.834, 3.09], [1.589, 0.917, 3.652], [1.586, 0.919, 0.64], [-0.0, 1.834, 6.106], [-0.0, 1.834, 7.997], [1.589, 0.917, 8.559], [1.589, 0.917, 5.544], [-0.0, 1.834, 11.01], [-0.0, 1.834, 12.899], [1.586, 0.919, 13.465], [1.589, 0.917, 10.45], [-1.588, 4.586, 1.194], [-1.588, 4.586, 3.088], [-0.0, 3.669, 3.652], [-0.0, 3.666, 0.64], [-1.589, 4.585, 6.106], [-1.589, 4.585, 7.997], [-0.0, 3.669, 8.559], [-0.0, 3.669, 5.544], [-1.587, 4.586, 11.013], [-1.586, 4.587, 12.905], [-0.0, 3.665, 13.465], [-0.0, 3.669, 10.45], [3.177, 1.834, 1.194], [3.177, 1.833, 3.088], [4.765, 0.917, 3.652], [4.768, 0.919, 0.64], [3.177, 1.835, 6.106], [3.177, 1.835, 7.997], [4.765, 0.917, 8.559], [4.765, 0.917, 5.544], [3.177, 1.833, 11.013], [3.177, 1.831, 12.905], [4.768, 0.919, 13.465], [4.765, 0.917, 10.45], [1.588, 4.586, 1.194], [1.588, 4.586, 3.088], [3.177, 3.668, 3.649], [3.177, 3.668, 0.645], [1.589, 4.585, 6.106], [1.589, 4.585, 7.997], [3.177, 3.668, 8.561], [3.177, 3.668, 5.541], [1.587, 4.586, 11.013], [1.586, 4.587, 12.905], [3.177, 3.668, 13.456], [3.177, 3.668, 10.454], [0.0, 1.834, 15.969], [0.0, 1.834, 17.876], [1.582, 0.921, 18.545], [1.553, 0.937, 15.361], [0.0, 1.834, 21.136], [0.0, 1.834, 23.094], [1.586, 0.919, 23.726], [1.586, 0.919, 20.508], [-1.587, 4.586, 15.975], [-1.589, 4.586, 17.934], [0.0, 3.661, 18.545], [0.0, 3.628, 15.361], [-1.586, 4.587, 21.134], [-1.585, 4.587, 23.099], [0.0, 3.665, 23.726], [0.0, 3.666, 20.508], [3.177, 1.833, 15.975], [3.177, 1.834, 17.934], [4.772, 0.921, 18.545], [4.801, 0.937, 15.361], [3.177, 1.832, 21.134], [3.177, 1.831, 23.099], [4.768, 0.919, 23.726], [4.768, 0.919, 20.508], [1.587, 4.586, 15.975], [1.589, 4.586, 17.934], [3.177, 3.669, 18.555], [3.177, 3.668, 15.341], [1.586, 4.587, 21.134], [1.586, 4.587, 23.099], [3.177, 3.668, 23.713], [3.177, 3.669, 20.518], [0.0, 1.834, 26.294], [0.0, 1.834, 28.199], [1.582, 0.921, 28.87], [1.553, 0.938, 25.694], [-1.587, 4.586, 26.293], [-1.588, 4.586, 28.254], [0.0, 3.661, 28.87], [0.0, 3.627, 25.694], [3.177, 1.833, 26.293], [3.177, 1.834, 28.254], [4.772, 0.921, 28.87], [4.801, 0.938, 25.694], [1.587, 4.586, 26.293], [1.588, 4.586, 28.254], [3.177, 3.669, 28.88], [3.177, 3.669, 25.671]]}, "run_times": ["r²SCAN+rVV10 relaxation of a strained layer in VASP, 2 runs (4 to 32 atoms): 126 to 2,853 s each on 16 vCPUs (AMD EPYC).", "r²SCAN and HSE06 levels of a strained layer in VASP, 2 runs (4 to 32 atoms): 84 to 4,265 s each on 16 vCPUs (AMD EPYC).", "r²SCAN levels of a strained layer, without and with spin–orbit coupling, in VASP, 2 runs (4 to 32 atoms): 33 to 3,044 s each on 16 vCPUs (AMD EPYC, Intel Xeon).", "r²SCAN relaxation of the superlattice in VASP, 2 runs (96 atoms): 956 to 1,750 s each on 60 vCPUs (AMD EPYC)."]}